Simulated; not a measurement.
{"formula": "LaMg3Si2", "space_group": "C2/m", "property": "Bader charges", "method": {"name": "r²SCAN, with Bader's analysis of the density", "program": "our DFT code", "known_error": "In our tests on over 100 crystals, our DFT code's and VASP's mean charges of an element differed by 0.01 e in the median, and by about 0.3 e at most, in perchlorates, where our DFT code's match a calculation with all the electrons."}, "notes": ["Sites are numbered by element in the order of the structure's list, and are given only where an element's atoms differ by 0.05 e or more.", "A Bader charge is not an oxidation state: in a salt it's usually smaller, and in an alloy it also counts how the atoms share the space.", "Our own script averages the atoms' charges, and gives any maximum of the density on a bond between two like atoms of a non-metal or metalloid to those atoms.", "Electrons between the atoms, as in an electride, count as an atom's unless the density has a maximum there."], "values": {"mean_charges_e": {"La": 1.41, "Mg": 1.43, "Si": -2.85}, "charges_of_unlike_sites_e": {"Mg1": 1.4, "Mg2": 1.21, "Mg3": 1.53, "Mg4": 1.5, "Mg5": 1.49, "Si1": -2.89, "Si2": -3.06, "Si3": -2.6}, "mean_basin_volumes_Å3": {"La": 25.2, "Mg": 7.7, "Si": 41.6}}, "structure": {"cell": {"a": 17.764, "b": 4.291, "c": 10.671, "beta": 104.08}, "sites": [["La", "2a", 0, 0, 0], ["La", "4i", 0.1525, 0, 0.701], ["Mg", "2d", 0, 0.5, 0.5], ["Mg", "4i", 0.0418, 0, 0.3462], ["Mg", "4i", 0.213, 0, 0.3982], ["Mg", "4i", 0.3231, 0, 0.0231], ["Mg", "4i", 0.3778, 0, 0.7837], ["Si", "4i", 0.1992, 0, 0.1412], ["Si", "4i", 0.357, 0, 0.5253], ["Si", "4i", 0.4614, 0, 0.2045]], "relaxed_in": "r²SCAN", "starting_structure": "a calculated one from the Alexandria database"}, "ground_state": {"method": "r²SCAN", "program": "our DFT code", "energy_above_hull_meV_per_atom": 47, "magnetic_order": "none"}, "run_times": {"this_property": ["Our DFT code, r²SCAN single point with Bader charges (18 atoms, 240 k-points): 30 s on 16 vCPUs (AMD EPYC)."]}}